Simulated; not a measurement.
{"series": "The intrinsic stacking fault on (1 1 1) in diamond-cubic C, by biaxial strain", "what_changes": "the biaxial strain", "about": "These values are gathered from the members' own records, and the series may have further members that aren't given here. A pair of members is compared in the methods that have both. The methods disagree on it if two put it in opposite orders, each by more than any stated margin, and it's otherwise too close to tell if one is within that margin. Signs are counted likewise. A percentage is null where the mean size is within the margin. Agreement between methods doesn't show that they're right.", "quantities": [{"quantity": "the fault's energy, in mJ/m²", "methods_and_checks": [{"for": ["−2% of biaxial strain", "+2% of biaxial strain"], "about": "r²SCAN relaxed a member in the DFT code, with plane waves and PAW, and any other functional is a single point on that structure, scaled to its own volume but for HSE06 and TASK. The strain lies in the fault's plane, and the crystal is free along the normal. Against measured intrinsic, I2 and single Shockley faults in 20 semiconductors, the median error was 10% (6 mJ/m²) in r²SCAN, 11% in HSE06, 18% in PBEsol and 29% in LDA. r²SCAN missed by a factor of 1.7 to 4.6 in ZnO, where it was low, and in GaN, InN, BeO, ZnS and ZnSe, where it was high. Other stackings' energies weren't checked. The effect of strain or of carriers hasn't been checked against measurements."}, {"for": ["none"], "about": "r²SCAN relaxed a member in the DFT code, with plane waves and PAW, and any other functional is a single point on that structure, scaled to its own volume but for HSE06 and TASK. Against measured intrinsic, I2 and single Shockley faults in 20 semiconductors, the median error was 10% (6 mJ/m²) in r²SCAN, 11% in HSE06, 18% in PBEsol and 29% in LDA. r²SCAN missed by a factor of 1.7 to 4.6 in ZnO, where it was low, and in GaN, InN, BeO, ZnS and ZnSe, where it was high. Other stackings' energies weren't checked."}], "members": [{"member": "−2% of biaxial strain", "r2SCAN": 178.0, "HSE06": 198.0, "PBEsol": 134.0, "LDA": 150.0}, {"member": "none", "r2SCAN": 296.0, "HSE06": 315.0, "PBEsol": 250.0, "LDA": 269.0}, {"member": "+2% of biaxial strain", "r2SCAN": 410.0, "HSE06": 426.0, "PBEsol": 362.0, "LDA": 385.0}], "agreement": {"margin": 2.0, "all methods": {"on_each_member's_sign": {"agree": 3, "disagree": 0}, "on_each_pair's_order": {"agree": 3, "disagree": 0}}, "HSE06 against r2SCAN": {"on_each_member's_sign": {"agree": 3, "disagree": 0}, "on_each_pair's_order": {"agree": 3, "disagree": 0}, "mean_difference": 18.3, "mean_absolute_difference_as_percent_of_the_mean_size": 6.2, "mean_absolute_difference_in_changes_between_members_as_percent_of_their_mean_size": 1.7}, "PBEsol against r2SCAN": {"on_each_member's_sign": {"agree": 3, "disagree": 0}, "on_each_pair's_order": {"agree": 3, "disagree": 0}, "mean_difference": -46.0, "mean_absolute_difference_as_percent_of_the_mean_size": 15.6, "mean_absolute_difference_in_changes_between_members_as_percent_of_their_mean_size": 1.7}, "LDA against r2SCAN": {"on_each_member's_sign": {"agree": 3, "disagree": 0}, "on_each_pair's_order": {"agree": 3, "disagree": 0}, "mean_difference": -26.7, "mean_absolute_difference_as_percent_of_the_mean_size": 9.0, "mean_absolute_difference_in_changes_between_members_as_percent_of_their_mean_size": 1.3}}}, {"quantity": "the narrowing of the gap in the repeated cell, in eV", "methods_and_checks": [{"for": ["−2% of biaxial strain", "+2% of biaxial strain"], "about": "Repeating the fault confines an edge that it doesn't bind, which lessens a narrowing or makes it negative. A lone fault has no such part. r²SCAN relaxed a member in the DFT code, with plane waves and PAW, and any other functional is a single point on that structure, scaled to its own volume but for HSE06 and TASK. Against 12 measured falls of an exciton's energy at stacking faults, HSE06's narrowing had a median error of 23% (0.03 eV). It was within 15% for six of seven faults in 4H-SiC and 78% too large for the (4,1) fault, and 31 to 52% too small in GaN, ZnO and GaAs. Other boundaries' levels weren't checked. Cells half as long again moved five narrowings by 0.02 eV (14%) on average, and more than doubled 3C-SiC's, which is polar. The effect of strain or of carriers hasn't been checked against measurements."}, {"for": ["none"], "about": "Repeating the fault confines an edge that it doesn't bind, which lessens a narrowing or makes it negative. A lone fault has no such part. r²SCAN relaxed a member in the DFT code, with plane waves and PAW, and any other functional is a single point on that structure, scaled to its own volume but for HSE06 and TASK. Against 12 measured falls of an exciton's energy at stacking faults, HSE06's narrowing had a median error of 23% (0.03 eV). It was within 15% for six of seven faults in 4H-SiC and 78% too large for the (4,1) fault, and 31 to 52% too small in GaN, ZnO and GaAs. Other boundaries' levels weren't checked. Cells half as long again moved five narrowings by 0.02 eV (14%) on average, and more than doubled 3C-SiC's, which is polar."}], "members": [{"member": "−2% of biaxial strain", "HSE06": 0.006, "r2SCAN": 0.008, "TASK": 0.008}, {"member": "none", "HSE06": 0.011, "r2SCAN": 0.012, "TASK": 0.011}, {"member": "+2% of biaxial strain", "HSE06": 0.019, "r2SCAN": 0.017, "TASK": 0.013}], "agreement": {"margin": 0.01, "all methods": {"on_each_member's_sign": {"agree": 2, "disagree": 0, "too_close_to_tell": 1}, "on_each_pair's_order": {"agree": 0, "disagree": 0, "too_close_to_tell": 3}}, "r2SCAN against HSE06": {"on_each_member's_sign": {"agree": 2, "disagree": 0, "too_close_to_tell": 1}, "on_each_pair's_order": {"agree": 0, "disagree": 0, "too_close_to_tell": 3}, "mean_difference": 0.000333, "mean_absolute_difference_as_percent_of_the_mean_size": 13.9, "mean_absolute_difference_in_changes_between_members_as_percent_of_their_mean_size": null}, "TASK against HSE06": {"on_each_member's_sign": {"agree": 2, "disagree": 0, "too_close_to_tell": 1}, "on_each_pair's_order": {"agree": 0, "disagree": 0, "too_close_to_tell": 3}, "mean_difference": -0.00133, "mean_absolute_difference_as_percent_of_the_mean_size": 22.2, "mean_absolute_difference_in_changes_between_members_as_percent_of_their_mean_size": null}}}]}